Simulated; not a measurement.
{"formula": "Ag3GeP7", "space_group": "P2_1/m", "property": "relaxed structure and formation energy", "method": {"name": "r²SCAN", "program": "dft", "known_error": "On compounds other than oxides and halides in our tests, it missed measured formation enthalpies by 0.06 eV per atom and volumes by 1.6% on average. Its competing phases and elements may have used any of our builds. Put on one zero, their energies agreed within 0.13 meV per atom in nine of ten, but about one magnetic run in fifty ended in another state."}, "notes": ["A learned potential took the relaxation's first steps, and DFT finished it. No distortion of lower symmetry was looked for, except any that an order of spins or orbitals brings, so the crystal may be unstable against one.", "The hull is built from a list of measured and predicted phases of these elements, in the same method. Most of those were relaxed by a learned potential and then loosely by DFT, which in a few left the potential's cell as it was.", "In our tests the cohesive energies of 22 transition metals missed by 0.4 eV per atom on average, and a compound carries its elements' errors in proportion.", "A label such as Ag1 counts that element's sites, in the structure's order.", "The formation energy is relative to fcc Ag, diamond Ge and black P (measured enthalpies usually start from red P or else from white P, which lies higher).", "Our list of phases has no other structure of this formula, so none was compared."], "caution": "Some of these results are doubtful; see the notes after them.", "values": {"formation_energy_eV_per_atom": -0.059, "energy_above_hull_meV_per_atom": 0, "cohesive_energy_eV_per_atom": 3.35, "band_gap_eV": 0.38, "gap_is_direct": false, "least_direct_gap_eV": 0.45, "density_g_per_cm3": 4.82, "volume_Å3_per_atom": 19.2, "magnetic_order": "none", "dimensions_of_bonding": 3, "is_polar": false, "nearest_neighbours_Å": {"P–P": 2.18, "Ge–P": 2.44, "Ag–P": 2.49}, "neighbours": {"Ag1 and Ag2": "3 P at 2.49 to 2.58 Å, 1 Ge at 2.79 to 2.84 Å and 2 Ag at 2.84 to 3.08 Å", "Ge": "3 P (2 at 2.44 and 1 at 2.48 Å) and 3 Ag (2 at 2.79 and 1 at 2.84 Å)", "P1 and P3": "2 P at 2.19 to 2.20 Å (98 to 115° apart), 1 Ge at 2.44 to 2.48 Å and 1 Ag at 2.51 to 2.58 Å", "P2": "3 P (1 at 2.18 and 2 at 2.20 Å) and 1 Ag at 2.57 Å", "P4": "2 P at 2.18 and 2.19 Å (103° apart) and 2 Ag at 2.49 Å"}, "lowest_mixture_of_other_formulas": [{"formula": "Ag3P11", "space_group": "Cm", "share_of_atoms": 0.671, "formation_energy_eV_per_atom": -0.06, "structure_is_from": "the Materials Project"}, {"formula": "Ag3Ge5P6", "space_group": "I-43m", "share_of_atoms": 0.255, "formation_energy_eV_per_atom": -0.053, "structure_is_from": "the Materials Project"}, {"formula": "Ag", "share_of_atoms": 0.074}], "energy_above_that_mixture_meV_per_atom": -6}, "structure": {"cell": {"a": 6.26, "b": 11.015, "c": 6.412, "beta": 107.21}, "sites": [["Ag", "2e", 0.0788, 0.25, 0.3205], ["Ag", "4f", 0.3053, 0.6101, 0.6877], ["Ge", "2e", 0.6939, 0.25, 0.9498], ["P", "2e", 0.2939, 0.25, 0.7308], ["P", "4f", 0.1701, 0.0814, 0.8396], ["P", "4f", 0.1969, 0.5993, 0.279], ["P", "4f", 0.2811, 0.0834, 0.1962]], "relaxed_in": "r²SCAN", "before_relaxation": {"source": "a guess, made by putting other elements into another crystal's structure, and relaxing or resizing it with learned potentials", "space_group": "P2_1/m", "cell": {"a": 6.314, "b": 10.946, "c": 6.472, "beta": 108.21}, "sites": [["Ag", "2e", 0.0816, 0.25, 0.3227], ["Ag", "4f", 0.3043, 0.6097, 0.6915], ["Ge", "2e", 0.6968, 0.25, 0.9472], ["P", "2e", 0.2892, 0.25, 0.7327], ["P", "4f", 0.1687, 0.0806, 0.8429], ["P", "4f", 0.1973, 0.5978, 0.2788], ["P", "4f", 0.2824, 0.0843, 0.1964]]}}, "notes_on_the_results": {"notes": ["With a gap as narrow as this crystal's, r²SCAN can put the wrong valley lowest, as it does in Ge.", "Through its 3 P, Ag1 shares corners with 2 Ag (Ag–P–Ag 114°) and 1 Ge. Through its 3 P, Ag2 shares corners with 1 Ag (Ag–P–Ag 114°) and 1 Ge. Through its 3 P, Ge shares corners with 3 Ag.", "The relaxed crystal is itself among the listed phases, one built by analogy with a form of Ag₃SnP₇.", "No moments survive from a start with parallel spins.", "The band gap is indirect, from a point near k = (0.59, 0, −0.39) to a point near k = (0.24, 0.01, 0.4). At their nearest, the two edges' k-points lie 0.17 Å⁻¹ apart. The least direct gap lies at a point near k = (0.3, 0, 0.38). Here k is in the reciprocal axes of the conventional cell.", "In r²SCAN, a gap as narrow as this crystal's is often half the real one, or less."]}, "run_times": {"relaxation_and_ground_state": ["The learned potential PET-MAD, first guess at the structure, which DFT may not use (22 atoms): 10 s on 4 vCPUs (Intel Xeon).", "r²SCAN single point (22 atoms, 24 k-points, spin-polarised): 26 s on 4 vCPUs (AMD EPYC).", "r²SCAN single point, 2 runs (22 atoms): 12 s (108 k-points) and 16 s (96 k-points) on 16 vCPUs (AMD EPYC).", "r²SCAN relaxation (22 atoms, 48 k-points, 7 steps): 15 s on 16 vCPUs (AMD EPYC).", "r²SCAN single point with band energies, 4 runs (22 atoms, 48 k-points): from 11 s (bands at 40 k-points) to 25 s (bands at 124 k-points) on 16 vCPUs (AMD EPYC), summing to 61 s.", "Together these used 30 vCPU-minutes."]}}